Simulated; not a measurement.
{"formula": "SmFe3(BO3)4", "space_group": "R32", "property": "surface energy and band edges", "of": {"face": "(1 1 -2 3)", "terminations": ["O (out of BO), with half a plane of B at 0.75 Å, Sm at 0.87 Å, half a plane of O at 1.07 Å, O at 1.20 Å, O at 1.58 Å, half a plane of Fe at 2.10 Å, BO at 2.23 Å, 2 O at 2.44 Å, half a plane of O at 2.63 Å and Fe at 2.89 Å beneath it as cut", "half a plane of O, with half a plane of Fe at 0.54 Å, B at 0.64 Å, 2 O at 0.97 Å, half a plane of O at 1.56 Å, O at 1.66 Å, half a plane of B at 1.88 Å, Fe at 1.99 Å, 2 O at 2.24 Å, 2 O at 2.44 Å, B (out of BO) at 2.66 Å and 2 Fe at 2.78 Å beneath it as cut"]}, "method": {"name": "r²SCAN+U (U = 2.5 eV on Fe) on a slab, with HSE06 for the band edges that are marked so", "program": "our DFT code", "known_error": "Magnets with a gap are untested, and on ten faces of other crystals ionisation energies were on average 0.8 eV too low in r²SCAN and 0.4 eV off in HSE06, and up to 1.7 and 1.1 too low. No slab in those tests had a U."}, "notes": ["The slab was started in the crystal's magnetic order, and no other was tried at the face.", "The band edges are the crystal's own, and leave out the face's states in the gap, which either side may hold.", "The moments are sizes, for each element's outermost atoms, however deep those lie. Each is within a sphere whose radius is about 0.4 of its atom's shortest bond, so a change in that bond at the face changes the value by that alone.", "The cut isn't flat, but goes round some atoms.", "The cut breaks 10.0 Fe–O (1.97 to 2.05 Å) and 3.3 Sm–O (2.38 Å) bonds per nm², for the two new faces together.", "The slab's two sides differ, so its energy and stress are their means, and any pair of numbers is in the order of the terminations.", "With a U, the d or f electrons at a face may have several states, and no other was sought.", "The band edges leave out the 4f levels of Sm, which may really lie in the gap and set the ionisation energy or the affinity.", "The slab is bare and stoichiometric. A learned potential (PET-OMat) chose its cut and starting positions, from which r²SCAN+U relaxed it, with its middle held. A reconstruction may have been missed.", "The remaining notes are on the crystal's structure and ground state.", "Sm is calculated as trivalent, with its 4f electrons held in the core, so their moment and levels are left out. Its PAW file is pslibrary's, regenerated with an added f projector that was set by agreement with VASP.", "Sm's empty 4f level may really lie below the conduction band, and narrow the gap.", "In our tests on oxides, the gap in r²SCAN with a U missed measured ones by 0.5 eV on average, and was about as often too wide as too narrow.", "r²SCAN+U can choose the wrong magnetic order, or give one to a crystal that really has none."], "caution": "Some of these results are doubtful; see the notes after them.", "structure": {"cell": {"a": 9.59, "c": 7.614}, "sites": [["Sm", "3a", 0, 0, 0], ["Fe", "9d", 0.4509, 0, 0], ["B", "3b", 0, 0, 0.5], ["B", "9e", 0.5517, 0, 0.5], ["O", "9e", 0.1437, 0, 0.5], ["O", "9e", 0.4083, 0, 0.5], ["O", "18f", 0.0241, 0.8119, 0.1835]], "relaxed_in": "r²SCAN+U (U = 2.5 eV on Fe)", "starting_structure": "a measured one from the Crystallography Open Database", "slab": {"atoms": 320, "thickness_A": 17.9, "surface_cell": {"a": 12.18, "b": 15.5, "gamma": 72.6}}}, "values": {"mean_surface_energy_J_per_m2": 1.03, "ionisation_energy_eV": [6.96, 7.13], "electron_affinity_eV": [4.29, 4.46], "ionisation_energy_hse06_eV": [7.76, 7.9], "electron_affinity_hse06_eV": [4.01, 4.15], "filled_surface_states_above_valence_top_eV": 0.61, "empty_surface_states_below_conduction_bottom_eV": 0.48, "mean_tensile_surface_stress_averaged_over_directions_N_per_m": 1.0, "outer_atoms_move_out_from_slab_middle_A": [{"O": -0.19}, {"O": -0.1}], "moment_within_spheres_of_topmost_atoms_μB": [{"Fe": 3.93}, {"Fe": 3.76}], "their_moment_within_spheres_in_the_crystal_μB": [{"Fe": 4.04}, {"Fe": 4.04}]}, "ground_state": {"method": "r²SCAN+U", "program": "our DFT code", "energy_above_hull_meV_per_atom": 16, "magnetic_order_without_4f_moments": "antiferromagnetic"}, "notes_on_the_results": {"notes": ["The surface stress isn't converged with thickness: a thinner slab gives 1.5 N/m.", "Another cut of this face gives 1.05 J/m², as the mean of its two sides.", "The remaining notes are on the crystal's structure and ground state.", "Learned potentials relaxed some other structures of this formula and put them higher, and DFT didn't calculate them, so one may still be lower."]}, "run_times": {"this_property": ["The learned potential PET-OMat, first guess at the structure, which DFT may not use (40 atoms): 15 s on 4 vCPUs (AMD EPYC).", "The learned potential PET-OMat, screening and relaxations of candidate slabs, 5 runs: from 9 s (at most 96 atoms) to 19 min (at most 200 atoms, 9 faces) on 16 vCPUs (AMD EPYC), summing to 33 min.", "Our DFT code, r²SCAN+U single point, 18 runs (spin-polarised): from 25 s (40 atoms, 42 k-points) to 8.5 min (320 atoms, 4 k-points, cell with vacuum) on 16 vCPUs, summing to 57 min.", "Our DFT code, r²SCAN+U relaxation in a fixed cell, 6 runs (spin-polarised, cell with vacuum): from 1.7 min (80 atoms, 6 k-points, 7 steps) to 8.6 min (200 atoms, 4 k-points, 6 steps) on 16 vCPUs (AMD EPYC), summing to 30 min.", "Our DFT code, r²SCAN+U relaxation in a fixed cell, 2 runs (320 atoms, 4 k-points, spin-polarised, cell with vacuum, 6 steps): 8.2 to 9.3 min each on 32 vCPUs (AMD EPYC).", "Our DFT code, r²SCAN+U single point with band energies, 4 runs (spin-polarised): from 13 s (40 atoms, 3×3×3 k-mesh, bands at 1 k-point) to 27 min (320 atoms, 4 k-points, bands at 14 k-points, cell with vacuum) on 16 vCPUs (AMD EPYC), summing to 40 min.", "Our DFT code, r²SCAN+U single point with band energies (320 atoms, 4 k-points, bands at 14 k-points, spin-polarised, cell with vacuum): 17 min on 32 vCPUs (AMD EPYC).", "Our DFT code, HSE06 single point with band energies (40 atoms, 3×3×3 k-mesh, bands at 2 k-points, spin-polarised): 6.3 min on 16 vCPUs (AMD EPYC).", "Our DFT code, HSE06 single point, 4 runs (spin-polarised, cell with vacuum): from 44 min to 80 min (both of those: 200 atoms, 1 k-point) on 32 vCPUs, summing to 4.3 h.", "Together these used 202 vCPU-hours.", "These runs were for 4 cuts of its faces together."]}}